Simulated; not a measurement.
{"formula": "Sc5Ge3", "space_group": "P6_3/mcm", "property": "relaxed structure and ground state", "method": {"name": "optB88-vdW", "program": "VASP 6.6.1", "in_general": "The crystal is relaxed with density functional theory in VASP, a plane-wave PAW code, using optB88-vdW, a nonlocal van der Waals functional, with spin. DFT starts from a learned potential's guess (PET-MAD or PET-OMat) where that lies near the starting structure, and from the starting structure too where the guess goes far. A few collinear magnetic orders are tried wherever a moment survives, and the relaxation keeps the starting symmetry unless such an order lowers it. All this is at 0 K, for perfectly ordered crystals, without zero-point energy, spin–orbit coupling or a Hubbard U. VASP gives the energies, forces and stresses, and our own optimiser moves the atoms and the cell, with the stress corrected for the finite cutoff."}, "values": {"volume_Å3_per_atom": 20.02, "density_g_per_cm3": 4.59, "formation_energy_eV_per_atom": -0.875, "band_gap_eV": 0.0, "magnetic_order": "none"}, "structure": {"cell": {"a": 7.928, "c": 5.883}, "sites": [["Sc", "4d", "1/3", "2/3", 0], ["Sc", "6g", 0.2401, 0, 0.25], ["Ge", "6g", 0.607, 0, 0.25]], "relaxed_in": "optB88-vdW", "starting_structure": "a calculated one from the Materials Project", "before_relaxation": {"space_group": "P6_3/mcm", "cell": {"a": 7.943, "c": 5.912}, "sites": [["Sc", "4d", "1/3", "2/3", 0], ["Sc", "6g", 0.2408, 0, 0.25], ["Ge", "6g", 0.6067, 0, 0.25]]}}, "notes_on_the_results": {"notes": ["Relaxed Sc₅Ge₃: space group P6_3/mcm, 16 atoms in the primitive cell, 20.02 Å³ per atom, 4.59 g/cm³", "Neighbours: Sc1 has 6 Ge at 2.85 Å and 8 Sc (2 at 2.94 and 6 at 3.41 Å). Sc2 has 5 Ge (2 at 2.72, 1 at 2.91 and 2 at 3.18 Å) and 10 Sc (2 at 3.30, 4 at 3.41 and 4 at 3.50 Å). Ge has 9 Sc at 2.72 to 3.18 Å. The shortest Ge–Ge distance is 3.40 Å.", "Formation energy: −0.875 eV per atom, from hcp Sc (space group P6_3/mmc) and Ge (space group Fd-3m).", "Magnetism: no moments. No lower state came from starting with parallel spins.", "Band gap (optB88-vdW): none, so it is a metal. The density of states at the Fermi level, averaged over about 0.1 eV, is 0.58 per eV per atom."]}, "run_times": {"this_calculation": ["VASP, optB88-vdW single point, 4 runs (16 atoms): from 83 s (96 k-points, light settings) to 3.2 min (175 k-points) on 32 vCPUs, summing to 8.2 min.", "The learned potential PET-OMat, finite-difference Hessian to precondition DFT's relaxation (16 atoms): 11 s on 4 vCPUs (Intel Xeon).", "VASP, optB88-vdW relaxation (16 atoms, 80 k-points, 4 steps): 5.6 min on 32 vCPUs (AMD EPYC).", "VASP, optB88-vdW single point with band energies (16 atoms, 175 k-points, bands at 64 k-points): 6.0 min on 32 vCPUs (Intel Xeon).", "Together these used 11 vCPU-hours."]}}